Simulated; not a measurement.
{"formula": "Rb2Sc2PaTe6", "space_group": "C2/m", "property": "magnetic ground state among collinear orders", "method": {"name": "r²SCAN+rVV10", "program": "dft", "known_error": "On compounds of Ce, Yb and the actinides in our tests, it told rightly whether a magnet has a net moment or is an antiferromagnet in 29 of 41, and gave moments to 30 of 43 that have no magnetic order. Its competing phases and elements may have used any of our builds. Put on one zero, their energies agreed within 0.13 meV per atom in nine of ten, but about one magnetic run in fifty ended in another state."}, "notes": ["The moments are spins alone, and a site's is that within a sphere whose radius is about 0.4 of its atom's shortest bond.", "The values with spin–orbit coupling rest on a further run, with no atom moved and the spins started along c. All the others leave it out.", "Few compounds of Pa have been made, so a missing competing phase is likelier than usual.", "A partly filled 5f shell has several states in r²SCAN, and a calculation can end in one that is up to 0.1 eV per atom above the lowest, with another gap and another ranking of the magnetic orders.", "The moments on protactinium are the spins alone, without the orbital moment, which opposes the spin and is usually as large or larger. The real moments on protactinium, and their order, may be quite different, or they may vanish.", "With moments on an open 5f shell, the gap in r²SCAN+rVV10 was typically one to two thirds of HSE06's in our tests, both without spin–orbit coupling, which may narrow them.", "With spin–orbit coupling a gap in r²SCAN+rVV10 is usually too narrow, so it needn't be nearer the real one than the gap without."], "caution": "Some of these results are doubtful; see the notes after them.", "structure": {"cell": {"a": 7.421, "b": 12.916, "c": 8.947, "beta": 105.58}, "sites": [["Rb", "4g", 0, 0.1621, 0], ["Sc", "4h", 0, 0.3325, 0.5], ["Pa", "2c", 0, 0, 0.5], ["Te", "4i", 0.2863, 0, 0.3049], ["Te", "8j", 0.2373, 0.172, 0.6953]], "relaxed_in": "r²SCAN+rVV10", "starting_structure": "a calculated one from the Alexandria database"}, "values": {"magnetic_order": "ferromagnetic", "kind_of_order_is_decided_in_this_method": false, "net_moment_μB_per_formula_unit": 1.0, "magnetisation_T": 0.028, "site_moments_μB": {"Pa": 1.05}, "with_spin_orbit": {"sizes_of_spin_moments_μB": {"Pa": 0.95}, "net_spin_moment_μB_per_formula_unit": 0.93}, "without_it_on_the_same_k_points": {"sizes_of_spin_moments_μB": {"Pa": 1.05}, "net_spin_moment_μB_per_formula_unit": 1.0}, "list_of_orders": [{"order": "spins opposed in none of the Pa–Pa pairs at 7.42 Å, none at 7.45 Å and all at 8.95 Å", "energy_meV_per_magnetic_atom": 0.0}, {"order": "parallel spins", "energy_meV_per_magnetic_atom": 0}, {"order": "spins opposed in none of the Pa–Pa pairs at 7.42 Å, half at 7.45 Å and all at 8.95 Å", "energy_meV_per_magnetic_atom": 0.4}, {"order": "spins opposed in all of the Pa–Pa pairs at 7.42 Å, half at 7.45 Å and none at 8.95 Å", "energy_meV_per_magnetic_atom": 1.0}]}, "ground_state": {"method": "r²SCAN+rVV10", "program": "dft", "energy_above_hull_meV_per_atom": 3}, "notes_on_the_results": {"notes": ["By their coarse meshes of k-points, the list's energies can be several meV off.", "The magnetic order is undecided, since the lowest states are too close to rank with confidence. One of them has opposed spins and no net moment, and the values are for another.", "This is the lowest state found from eight collinear starts. The list's distances and energies, per Pa, are from rougher runs with fewer k-points, on the structure relaxed from parallel spins. With the full k-points, and relaxed only where that promised a gain, the best other state lies within 0.1 meV per Pa of it. The list leaves out further states, from +1.0 up."]}}